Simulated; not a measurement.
{"formula": "LaRu2", "space_group": "Fd-3m", "property": "relaxed structure and ground state", "method": {"name": "vdW-DF-cx", "program": "VASP 6.6.1", "in_general": "The crystal is relaxed with density functional theory in VASP, a plane-wave PAW code, using vdW-DF-cx, a nonlocal van der Waals functional, with spin. DFT starts from a learned potential's guess (PET-MAD or PET-OMat) where that lies near the starting structure, and from the starting structure too where the guess goes far. A few collinear magnetic orders are tried wherever a moment survives, and the relaxation keeps the starting symmetry unless such an order lowers it. All this is at 0 K, for perfectly ordered crystals, without zero-point energy, spin–orbit coupling or a Hubbard U. VASP gives the energies, forces and stresses, and our own optimiser moves the atoms and the cell, with the stress corrected for the finite cutoff."}, "values": {"volume_Å3_per_atom": 18.39, "density_g_per_cm3": 10.26, "formation_energy_eV_per_atom": -0.086, "band_gap_eV": 0.0, "magnetic_order": "none"}, "structure": {"origin_choice": 2, "cell": {"a": 7.614}, "sites": [["La", "8a", 0.125, 0.125, 0.125], ["Ru", "16d", 0.5, 0.5, 0.5]], "relaxed_in": "vdW-DF-cx", "starting_structure": "a measured one from the Crystallography Open Database", "before_relaxation": {"space_group": "Fd-3m", "origin_choice": 2, "cell": {"a": 7.71}, "sites": [["La", "8a", 0.125, 0.125, 0.125], ["Ru", "16d", 0.5, 0.5, 0.5]]}}, "measured": ["Measured at an unlisted temperature: a = 7.710 Å (Dewees et al., Journal of the Less-Common Metals 86, L9, 1982; COD 1523459). The relaxed volume is 3.7% smaller."], "notes_on_the_results": {"notes": ["Relaxed LaRu₂: space group Fd-3m, 6 atoms in the primitive cell, 18.39 Å³ per atom, 10.26 g/cm³", "Neighbours: La has 12 Ru at 3.16 Å and 4 La at 3.30 Å. Ru has 6 Ru at 2.69 Å and 6 La at 3.16 Å [icosahedron].", "Formation energy: −0.086 eV per atom, from double hcp La (space group P6_3/mmc) and hcp Ru (space group P6_3/mmc).", "Magnetism: no moments. No lower state came from starting with parallel or opposed spins.", "Band gap (vdW-DF-cx): none, so it is a metal. The density of states at the Fermi level, averaged over about 0.1 eV, is 1.29 per eV per atom."]}, "run_times": {"this_calculation": ["VASP, vdW-DF-cx single point, 9 runs (6 atoms): from 25 s (6×6×6 k-mesh, light settings) to 1.8 min (6×6×6 k-mesh, spin-polarised, light settings) on 16 vCPUs, summing to 9.6 min.", "The learned potential PET-OMat, finite-difference Hessian to precondition DFT's relaxation (6 atoms): 6 s on 4 vCPUs (AMD EPYC).", "VASP, vdW-DF-cx relaxation (6 atoms, 6×6×6 k-mesh, 3 steps): 2.2 min on 16 vCPUs (AMD EPYC).", "VASP, vdW-DF-cx single point with band energies (6 atoms, 432 k-points, bands at 45 k-points): 73 s on 16 vCPUs (AMD EPYC).", "Together these used 3.5 vCPU-hours."]}}